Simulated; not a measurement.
{"formula": "Ca2FeB10", "space_group": "Pbam", "property": "altermagnetism and spin splitting", "method": {"name": "r²SCAN", "program": "dft", "known_error": "Its classing of a given order agreed with a second analysis for all 137 antiferromagnets in our tests, so it is as sure as the calculated order and structure."}, "notes": ["The remaining notes are on the crystal's structure and ground state.", "r²SCAN puts the magnetic metals Cr, Fe and Co too low in energy beside many of their compounds, so one that has been made can seem unstable, most of all where that element is among its competing phases.", "r²SCAN can give a metal moments that are too large, or that the real one lacks, and can choose the wrong order."], "values": {"is_altermagnet": false, "largest_spin_moment_within_a_sphere_μB": 1.92, "best_other_order_less_best_altermagnet_meV_per_magnetic_atom": -23}, "structure": {"cell": {"a": 5.624, "b": 11.203, "c": 4.19}, "sites": [["Ca", "4g", 0.1851, 0.3607, 0], ["Fe", "2b", 0, 0, 0.5], ["B", "4h", 0.0272, 0.1868, 0.5], ["B", "4h", 0.1277, 0.5411, 0.5], ["B", "4h", 0.164, 0.6976, 0.5], ["B", "8i", 0.1987, 0.1134, 0.2022]], "relaxed_in": "r²SCAN", "starting_structure": "a calculated one from the Alexandria database"}, "ground_state": {"method": "r²SCAN", "program": "dft", "energy_above_hull_meV_per_atom": 44, "magnetic_order": "antiferromagnetic"}, "notes_on_the_results": {"notes": ["In the calculated order, spins are opposed in all of the Fe–Fe pairs at 4.19 Å and in all at 5.62 Å. The real crystal's pattern can be another.", "It isn't an altermagnet, since a translation takes one spin's atoms to the other's, which makes the two spins' bands the same at every k-point. Of the orders that were searched, the best altermagnet lies 23 meV per Fe higher. That compares the best order of each sort on the structure and k-points of the search's rougher runs, and so leaves out what each gains by relaxing."]}}